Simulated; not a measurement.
{"material": "amorphous Si₈₉Ge₁₁ oxide", "family": "silicate glasses and oxynitrides", "design": {"base": "Si", "second": "Ge", "second_percent": 11, "third": null, "third_percent": 0, "fourth": null, "fourth_percent": 0, "nitrogen": 0}, "nominal_atomic_percent": {"Ge": 3.67, "O": 66.67, "Si": 29.67}, "method": "One cell of this glass, which learned potentials quenched from the melt and DFT then relaxed. One cell's values scatter about the glass's. Springs kept the hot anions from pairing. So fast a quench leaves more disorder than a real glass has, and the composition may really crystallise or unmix. VASP then calculated the cells in r²SCAN+rVV10 at one k-point, without spin. A cell counts as relaxed if no force is over 0.15 eV/Å. A learned potential proposes how the ions follow a strain or a field, and directions in which it slides are pinned. That can leave one cell's modulus a fifth too high. The moduli are Voigt's averages, an upper bound. Neighbours are counted within 1.32 times the cation's usual distance to its three nearest anions, and their means are over the cations. The mean bond length averages each kind of bond's median. The formation energy is from the elements' crystals and molecules, whose runs had their own cutoff and k-meshes, with no correction. The electrons' responses are plain r²SCAN's. The spectrum is of independent electrons on a finer mesh, with the empty bands raised by HSE06's shift. Tauc's line is fitted where α is 30,000 to 100,000 per cm, and no gap is given where it ends well below the cells' lowest transitions. The index is at 633 nm, from ε∞ in a finite field, with that spectrum's dispersion.", "check_against_measurements": {"summary": "Against measurements on dense films and bulk glasses of oxides and oxynitrides, this method's mean error, and its root-mean-square error in a change, were: density 1% low and 5% (45 cases); Young's modulus 18% low and 21% (29 cases); index 1% high and 3% (34 cases); dielectric constant κ 3% low and 37% (76 cases); Tauc gap 13% low and 23% (31 cases, and 1 with no value). Over amorphous materials of all sorts, they were 1% high and 2% for 50 bond lengths, and 1% high and 13% for 53 coordination numbers. No formation energy or thermal conductivity was compared.", "properties": {"density": {"bar": "met", "least_change_taken_as_resolved": "12%"}, "Young's modulus": {"bar": "missed, with an error in a change of 21% (23% among films), against a bar of 11% and 64% for predicting no change", "least_change_taken_as_resolved": "26%"}, "refractive index": {"bar": "missed, with an error in a change of 4.1% among films, against a bar of 3.5% and 19% for predicting no change", "least_change_taken_as_resolved": "7%"}, "dielectric constant κ": {"bar": "missed, with an error in a change of 37% (45% among films), against a bar of 15% and 90% for predicting no change", "least_change_taken_as_resolved": "57%"}, "Tauc gap": {"bar": "missed, with an error in a change of 23%, against a bar of 9% and 39% for predicting no change", "least_change_taken_as_resolved": "26%"}, "mean bond length": {"bar": "missed, with an error in a change of 2.7% among films, against a bar of 2% and 22% for predicting no change", "least_change_taken_as_resolved": "4%"}, "mean coordination number": {"bar": "missed, with an error in a change of 13% (15% among films), against a bar of 10% and 69% for predicting no change", "least_change_taken_as_resolved": "17%"}}}, "atoms_in_the_cell": {"Ge": 3, "O": 66, "Si": 30}, "density_g_per_cm3": 2.401, "youngs_modulus_gpa": 70.206, "mean_coordination": 4.0, "mean_bond_length_angstrom": 1.63, "formation_energy_ev_per_atom": -2.858, "static_dielectric_constant": 4.008, "refractive_index": 1.486, "bulk_modulus_gpa": 32.928, "shear_modulus_gpa": 30.667, "electronic_dielectric_constant": 2.183, "hse06_gap_between_levels_at_gamma_ev": 6.412, "failures": [], "structure_from_the_learned_potential": {"cubic_cell_side_angstrom": 11.388, "positions_angstrom": {"Ge": [[0.771, 6.953, 5.335], [8.925, 6.447, 10.61], [1.212, 10.881, 7.165]], "O": [[10.296, 9.314, 10.404], [6.232, 9.332, 7.268], [9.674, 0.179, 4.634], [10.838, 7.928, 4.765], [8.283, 10.201, 8.769], [0.266, 0.707, 6.333], [0.059, 9.602, 7.22], [5.07, 6.596, 3.365], [8.1, 6.021, 0.696], [0.434, 8.79, 2.563], [4.143, 5.488, 1.147], [2.663, 7.289, 2.323], [1.227, 3.267, 2.555], [11.334, 3.992, 9.841], [6.22, 5.04, 5.266], [9.883, 7.028, 2.456], [10.583, 4.185, 7.28], [10.567, 6.824, 11.118], [7.046, 4.482, 10.074], [2.963, 2.482, 4.398], [9.742, 8.058, 8.163], [4.039, 0.349, 2.635], [9.022, 2.964, 9.192], [0.791, 7.986, 9.229], [1.286, 8.204, 0.223], [7.683, 0.039, 2.914], [2.642, 10.035, 6.609], [1.748, 0.192, 8.678], [4.7, 6.159, 10.121], [1.41, 0.669, 2.209], [8.386, 2.917, 0.378], [8.442, 2.549, 3.039], [2.219, 4.791, 10.847], [4.658, 9.241, 5.128], [6.665, 7.58, 5.201], [4.591, 3.821, 10.301], [3.658, 2.793, 1.836], [2.32, 7.807, 5.077], [6.77, 0.489, 7.347], [9.289, 5.515, 9.178], [10.544, 2.004, 1.59], [7.638, 5.939, 3.282], [0.535, 6.902, 7.038], [9.027, 1.606, 6.633], [5.907, 10.806, 9.579], [3.005, 1.534, 6.893], [6.817, 3.083, 6.96], [0.287, 5.3, 4.934], [8.063, 7.891, 10.105], [9.287, 9.396, 3.263], [2.12, 2.797, 9.063], [4.944, 0.952, 0.264], [6.931, 1.545, 4.923], [1.615, 3.66, 6.359], [3.079, 4.916, 3.433], [2.659, 9.82, 1.591], [7.391, 10.032, 5.057], [5.662, 5.135, 7.923], [10.796, 2.749, 5.102], [6.017, 2.035, 2.444], [6.742, 1.86, 9.97], [9.673, 4.514, 2.082], [4.264, 3.716, 6.302], [2.407, 10.323, 4.095], [1.264, 2.345, 0.088], [4.211, 1.257, 9.181]], "Si": [[3.799, 5.09, 11.023], [11.333, 8.135, 7.873], [4.674, 1.525, 1.74], [2.598, 11.028, 2.651], [6.396, 6.293, 4.26], [0.764, 2.037, 1.601], [2.784, 1.441, 8.509], [9.066, 8.938, 9.361], [3.024, 9.313, 5.213], [9.273, 2.992, 1.736], [8.52, 10.581, 4.015], [10.294, 1.283, 5.663], [6.78, 10.527, 8.235], [3.749, 6.118, 2.572], [7.241, 1.539, 3.34], [2.954, 2.86, 5.973], [1.771, 8.487, 1.706], [0.031, 8.111, 10.641], [5.753, 4.241, 6.58], [5.586, 4.905, 9.51], [10.086, 4.153, 8.826], [6.21, 9.066, 5.656], [7.416, 1.668, 6.469], [0.094, 3.994, 5.925], [1.387, 3.481, 10.322], [2.753, 3.38, 3.064], [8.805, 5.88, 2.158], [5.453, 0.889, 10.121], [10.449, 8.295, 3.245], [7.799, 3.035, 10.261]]}}, "structure_relaxed_by_dft": {"cubic_cell_side_angstrom": 11.354, "positions_angstrom": {"Ge": [[0.776, 6.924, 5.31], [8.886, 6.417, 10.557], [1.213, 10.845, 7.141]], "O": [[10.271, 9.273, 10.394], [6.228, 9.289, 7.259], [9.65, 0.175, 4.603], [10.812, 7.913, 4.744], [8.269, 10.19, 8.755], [0.272, 0.715, 6.312], [0.064, 9.561, 7.156], [5.079, 6.567, 3.361], [8.077, 5.999, 0.692], [0.441, 8.795, 2.545], [4.125, 5.47, 1.155], [2.666, 7.278, 2.351], [1.202, 3.263, 2.552], [11.279, 3.986, 9.806], [6.22, 5.008, 5.249], [9.882, 7.014, 2.421], [10.543, 4.157, 7.235], [10.54, 6.77, 11.051], [7.023, 4.486, 10.045], [2.949, 2.454, 4.377], [9.71, 8.041, 8.142], [4.028, 0.358, 2.655], [8.982, 2.948, 9.155], [0.8, 7.978, 9.19], [1.299, 8.133, 0.227], [7.646, 0.057, 2.897], [2.656, 10.009, 6.605], [1.723, 0.187, 8.668], [4.673, 6.164, 10.099], [1.402, 0.665, 2.207], [8.348, 2.912, 0.383], [8.416, 2.561, 3.047], [2.195, 4.793, 10.815], [4.659, 9.213, 5.111], [6.67, 7.549, 5.2], [4.572, 3.819, 10.276], [3.625, 2.792, 1.819], [2.33, 7.774, 5.076], [6.738, 0.487, 7.337], [9.241, 5.502, 9.11], [10.498, 1.975, 1.582], [7.651, 5.917, 3.281], [0.521, 6.859, 7.011], [9.004, 1.592, 6.612], [5.883, 10.759, 9.569], [2.987, 1.512, 6.874], [6.807, 3.081, 6.974], [0.278, 5.281, 4.891], [8.024, 7.869, 10.07], [9.248, 9.368, 3.227], [2.108, 2.802, 9.026], [4.93, 0.94, 0.283], [6.897, 1.551, 4.923], [1.612, 3.653, 6.323], [3.07, 4.902, 3.444], [2.667, 9.797, 1.578], [7.372, 10.009, 5.04], [5.628, 5.139, 7.898], [10.763, 2.735, 5.053], [5.985, 2.067, 2.455], [6.708, 1.856, 9.942], [9.674, 4.499, 2.06], [4.261, 3.685, 6.283], [2.392, 10.285, 4.093], [1.255, 2.343, 0.084], [4.189, 1.251, 9.164]], "Si": [[3.774, 5.087, 10.996], [11.298, 8.105, 7.837], [4.653, 1.532, 1.748], [2.591, 10.995, 2.653], [6.406, 6.266, 4.254], [0.751, 2.028, 1.594], [2.763, 1.433, 8.493], [9.04, 8.918, 9.345], [3.027, 9.28, 5.209], [9.245, 2.981, 1.733], [8.489, 10.553, 3.987], [10.266, 1.277, 5.633], [6.76, 10.492, 8.225], [3.747, 6.101, 2.583], [7.21, 1.555, 3.341], [2.946, 2.837, 5.95], [1.781, 8.462, 1.701], [0.043, 8.065, 10.608], [5.741, 4.227, 6.567], [5.561, 4.913, 9.486], [10.042, 4.137, 8.777], [6.205, 9.034, 5.645], [7.393, 1.665, 6.467], [0.09, 3.976, 5.881], [1.369, 3.482, 10.285], [2.728, 3.372, 3.057], [8.804, 5.862, 2.143], [5.428, 0.877, 10.104], [10.426, 8.282, 3.222], [7.766, 3.028, 10.231]]}}, "run_times": ["melt and quench on the learned potential PET-MAD-S 1.6 (with VASP's single points, to correct its pressure), 6 runs (99 to 102 atoms): 4,852 to 7,692 s each on 4 vCPUs (AMD EPYC).", "r²SCAN+rVV10 relaxation in VASP, 6 runs (99 to 102 atoms): 429 to 1,337 s each on 16 vCPUs (AMD EPYC, Intel Xeon).", "r²SCAN response to a field in VASP, 4 runs (99 to 102 atoms): 747 to 2,047 s each on 16 vCPUs (AMD EPYC, Intel Xeon).", "r²SCAN+rVV10 force constants in VASP, 4 runs (99 to 102 atoms): 870 to 1,333 s each on 16 vCPUs (AMD EPYC, Intel Xeon).", "r²SCAN+rVV10 elastic constants in VASP, 6 runs (99 to 102 atoms): 1,480 to 2,246 s each on 16 vCPUs (AMD EPYC, Intel Xeon).", "HSE06 levels in VASP, 4 runs (99 to 102 atoms): 151 to 197 s each on 16 vCPUs (AMD EPYC, Intel Xeon).", "r²SCAN optical spectrum in VASP, 4 runs (99 to 102 atoms): 364 to 738 s each on 16 vCPUs (AMD EPYC, Intel Xeon).", "r²SCAN response to a field in VASP (again, by damped steps, as the Born charges had missed their sum rule), 2 runs (99 to 102 atoms): 1,596 to 3,075 s each on 16 vCPUs (AMD EPYC)."]}